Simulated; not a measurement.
{"formula": "C6H4Cl2MnN2", "space_group": "P2_1/c", "property": "lattice thermal conductivity", "of": {"temperature_K": 600}, "method": {"name": "the phonons' Boltzmann equation by relaxation times, with three-phonon and isotope scattering but none by spins, and wave-like tunnelling between branches, on forces from r²SCAN+rVV10", "program": "The DFT code and phono3py 4.13, with our own scripts for the force constants", "known_error": "In our tests near 300 K, some in PBEsol, crystals that were too anharmonic for this method or had imaginary modes came out at 0.3 to 4 times the measured value."}, "notes": ["The forces are those of the antiferromagnetic state that was calculated, at 0 K. Heat that the spins carry is left out, and so is their scattering of phonons. That scattering would lower the lattice's part, above all where the spins are disordered. In our test at 300 K, MnF₂, MnO and MnTe, and NiO and Fe₂O₃ with a U, came out at 0.7 to 1.4 times their measured conductivities, but Cr₂O₃ at 3.4 times.", "Hydrogen's zero-point motion is large, and its effect on the force constants is left out. An element's sites are numbered in the order in which the structure lists them.", "Wavevectors q are in the reciprocal axes of the conventional cell.", "The remaining notes are on the crystal's structure and ground state.", "Without a U, the gap in r²SCAN+rVV10 of a compound with moments on an open d shell can be several times too narrow.", "r²SCAN+rVV10 can choose the wrong magnetic order, or give one to a crystal that really has none."], "caution": "Some of these results are doubtful; see the notes after them.", "structure": {"cell": {"a": 3.621, "b": 14.496, "c": 16.369, "beta": 92.72}, "sites": [["Mn", "4e", 0.2423, 0.1132, 0.4773], ["C", "4e", 0.217, 0.2077, 0.8749], ["C", "4e", 0.2399, 0.0513, 0.8207], ["C", "4e", 0.2544, 0.1484, 0.8086], ["C", "4e", 0.2715, 0.1652, 0.2917], ["C", "4e", 0.3072, 0.1858, 0.7312], ["C", "4e", 0.3136, 0.2194, 0.223], ["N", "4e", 0.2272, 0.5276, 0.3306], ["N", "4e", 0.2278, 0.2008, 0.3663], ["H", "4e", 0.1796, 0.1813, 0.9359], ["H", "4e", 0.2745, 0.0907, 0.2874], ["H", "4e", 0.3407, 0.1409, 0.6792], ["H", "4e", 0.352, 0.187, 0.1645], ["Cl", "4e", 0.2434, 0.7029, 0.9586], ["Cl", "4e", 0.266, 0.5103, 0.0901]], "relaxed_in": "r²SCAN+rVV10", "starting_structure": "a measured one from the Crystallography Open Database"}, "values": {"conductivity_W_per_m_K": null}, "ground_state": {"method": "r²SCAN+rVV10", "program": "dft", "energy_above_hull_meV_per_atom": 253, "magnetic_order": "antiferromagnetic"}, "notes_on_the_results": {"notes": ["The conductivity isn't settled, since the fitted force constants give imaginary phonons, among them one of 4i cm⁻¹ at q = (0, 1/3, 0) (in the Brillouin zone of P2_1/c), moving the atoms mostly along a, with 31% of its kinetic energy on Cl (16% on Cl2 and 15% on Cl1), 29% on C, 25% on Mn and 14% on N, which may be the fit's error or a real instability.", "With the imaginary modes simply left out, phono3py gives 1.2 W/(m K) at 600 K, as a mean over directions, with principal values from 0.40 to 1.6. That is by relaxation times and tunnelling, and without four-phonon scattering. It may be far off, and counts as no value. In our test in DFT, five real crystals with modes of up to 110i cm⁻¹ came out at 0.3 to 1.9 times their measured conductivities.", "In its harmonic spectrum, by frozen waves, a mode at Γ or on the zone's boundary is too soft, beside the calculation's noise, to be sure of its frequency or that it's real.", "The remaining notes are on the crystal's structure and ground state.", "The crystal's relaxation began in space group Pnma with 60 atoms in the primitive cell, and didn't keep that symmetry."]}, "run_times": {"this_property": ["Drawing of randomly displaced supercells: 33 s on 4 vCPUs (Intel Xeon).", "r²SCAN+rVV10 single point, 40 runs (spin-polarised): from 40 s (360 atoms, 1 k-point) to 9.5 min (600 atoms, 2 k-points) on 16 vCPUs, summing to 2.3 h.", "PBEsol+U single point (120 atoms, 6 k-points, spin-polarised): 17 s on 16 vCPUs (Intel Xeon).", "PBEsol+U relaxation, 3 runs (120 atoms, spin-polarised): from 50 s (6 k-points, 2 steps) to 2.3 min (6 k-points, 14 steps) on 16 vCPUs (Intel Xeon), summing to 5.3 min.", "PBEsol+U single point with band energies, 2 runs (120 atoms, 24 k-points, spin-polarised): 1.7 min (bands at 15 k-points) and 5.1 min (bands at 72 k-points) on 16 vCPUs (Intel Xeon).", "PBEsol+U DFPT permittivity and Born charges with their ground state (120 atoms, 8 k-points, further k-points of its own for the field's response, spin-polarised): 2.4 min on 16 vCPUs (AMD EPYC).", "phono3py, harmonic phonons, after a fit of force constants to given forces (60 atoms, 63 q-points): 18 min on 32 vCPUs (AMD EPYC).", "phono3py, phonon Boltzmann transport by relaxation times with three-phonon scattering, after a fit of force constants to given forces (60 atoms, 63 q-points): 26 min on 32 vCPUs (AMD EPYC).", "Together these used 63 vCPU-hours."]}}